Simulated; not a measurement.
{"formula": "Ca2InRuO6", "space_group": "C2/m", "property": "magnetic ordering temperature, exchange couplings and magnons", "method": {"name": "r²SCAN fit to collinear orders' energies, with a classical Monte Carlo", "program": "The DFT code and UppASD 6.0.2", "known_error": "On insulators in our tests, it came within a quarter of the measured ordering temperature for 8 of 17, and was mostly too high."}, "notes": ["These values belong to the calculated collinear order, which may well not be the real one, and another order would have others.", "The couplings are from the energies of collinear orders, with the relaxed crystal held. 18 runs were made, in cells of up to 40 atoms. The k-meshes have 16 to 36 points.", "The Curie–Weiss temperature is much rougher than an ordering temperature, and can have the wrong sign where couplings compete.", "A coupling's neighbours are the number of such pairs that an atom of its first site has, on average.", "With the same couplings, quantum spins S would have mean-field and Curie–Weiss temperatures (S + 1)/S times as large as these classical ones.", "The remaining notes are on the crystal's structure and ground state.", "r²SCAN can choose the wrong magnetic order, or give one to a crystal that really has none."], "caution": "Some of these results are doubtful; see the notes after them.", "structure": {"cell": {"a": 9.55, "b": 5.582, "c": 5.591, "beta": 124.46}, "sites": [["Ca", "4i", 0.2475, 0, 0.725], ["In", "2a", 0, 0, 0], ["Ru", "2d", 0, 0.5, 0.5], ["O", "4i", 0.2659, 0, 0.1557], ["O", "8j", 0.0629, 0.2578, 0.3263]], "relaxed_in": "r²SCAN", "starting_structure": "a calculated one, made by putting other elements into a structure from the Materials Project or the Crystallography Open Database and relaxing it with the learned potential PET-OMat"}, "values": {"neel_temperature_K": null, "mean_field_temperature_K": null, "curie_weiss_temperature_K": -93, "model_keeps_the_order": null, "magnon_bandwidth_meV": null, "mean_spins_with_what_they_induce_μB": {"Ru": 3.0}, "chief_couplings": [{"pair": "Ru–Ru", "distance_Å": 5.59, "neighbours": 2, "spins": "opposed", "J_meV": -6.43}, {"pair": "Ru–Ru", "distance_Å": 5.59, "neighbours": 2, "spins": "opposed", "J_meV": -1.77}, {"pair": "Ru–Ru", "distance_Å": 5.62, "neighbours": 4, "spins": "half opposed", "J_meV": -1.93}]}, "ground_state": {"method": "r²SCAN", "program": "dft", "energy_above_hull_meV_per_atom": 28, "magnetic_order": "antiferromagnetic"}, "notes_on_the_results": {"notes": ["They are fitted to E = −Σ J e·e over pairs of unit vectors, so a positive J favours parallel spins. There are 6 couplings, out to 7.9 Å, which take in those of longer bonds. Of the couplings, 3 are too small to tell from none, and taken as none. The fit misses the energies by 0.56 meV per spin, where those energies span 21 meV per spin. So large a misfit could hide weak couplings that matter, so the results are rough.", "All of one atom's couplings add up to: Ru +16.4 meV. In such a sum each counts as positive where it favours this order. In the model, parallel spins lie 20 meV per spin above this order, with the structure held.", "Cooled in UppASD, the model ends in a spiral or canted state, 0.29 meV per spin below this order. That gain is 3.4% of the cooled state's energy. In that state the Ru–Ru pairs at 5.62 Å that are parallel in this order have a mean cosine of −0.14, and the Ru–Ru pairs at 5.62 Å that are opposed in this order have a mean cosine of −0.16. The gain is under twice what the fit misses its own energies by, so it doesn't show which state is really lower.", "In a classical Monte Carlo (UppASD) the cooled state orders at 30 K, against 65 K in mean field. Since that state isn't the collinear order that was calculated, neither of its temperatures is given as a value.", "The remaining notes are on the crystal's structure and ground state.", "Without a U, the gap in r²SCAN of a compound with moments on an open d shell can be several times too narrow.", "The ground state leaves out spin–orbit coupling, which is strong on Ru, and can change or remove the moments, and with them the order and any gap."]}, "run_times": {"this_property": ["r²SCAN single point, 12 runs (spin-polarised): from 7 s (20 atoms, 36 k-points) to 16 s (40 atoms, 16 k-points) on 16 vCPUs, summing to 2.0 min.", "r²SCAN single point, 6 runs (20 atoms, spin-polarised): from 16 s to 22 s (both of those: 36 k-points) on 4 vCPUs, summing to 1.9 min.", "UppASD, classical Heisenberg Monte Carlo temperature scan with the model's ground state (2 spins and 8 couplings per cell, supercells of some thousands of spins): 66 s on 16 vCPUs (AMD EPYC).", "Together these used 58 vCPU-minutes."]}}